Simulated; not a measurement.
{"formula": "Sr2Ca2Pd3", "space_group": "C2/m", "property": "relaxed structure and formation energy", "method": {"name": "r²SCAN", "program": "dft", "known_error": "On alloys and other crystals with few anions or none in our tests, it missed measured formation enthalpies by 0.05 eV per atom and volumes by 1.5% on average. Its competing phases and elements may have used any of our builds. Put on one zero, their energies agreed within 0.13 meV per atom in nine of ten, but about one magnetic run in fifty ended in another state."}, "notes": ["A learned potential took the relaxation's first steps, and DFT finished it. No distortion of lower symmetry was looked for, except any that an order of spins or orbitals brings, so the crystal may be unstable against one.", "The hull is built from a list of measured and predicted phases of these elements, in the same method. Most of those were relaxed by a learned potential and then loosely by DFT, which in a few left the potential's cell as it was.", "In our tests the cohesive energies of 22 transition metals missed by 0.4 eV per atom on average, and a compound carries its elements' errors in proportion.", "The states at the Fermi level are averaged over about 0.1 eV.", "A label such as Pd1 counts that element's sites, in the structure's order.", "The formation energy is relative to fcc Sr (ferromagnetic in r²SCAN, unlike the real metal; the moments lower that metal by about 8 meV per Sr atom), fcc Ca and fcc Pd (ferromagnetic in r²SCAN, unlike the real metal; the moments lower that metal by about 10 meV per Pd atom).", "Our list of phases has no other structure of this formula, so none was compared."], "structure": {"cell": {"a": 11.827, "b": 4.555, "c": 9.039, "beta": 129.05}, "sites": [["Sr", "4i", 0.0843, 0, 0.3829], ["Ca", "4i", 0.3224, 0, 0.9331], ["Pd", "2a", 0, 0, 0], ["Pd", "4i", 0.3523, 0, 0.327]], "relaxed_in": "r²SCAN", "before_relaxation": {"source": "a calculated one from the Alexandria database", "space_group": "C2/m", "cell": {"a": 11.796, "b": 4.631, "c": 9.054, "beta": 129.09}, "sites": [["Sr", "4i", 0.0854, 0, 0.3847], ["Ca", "4i", 0.3236, 0, 0.9369], ["Pd", "2a", 0, 0, 0], ["Pd", "4i", 0.3497, 0, 0.3236]]}}, "values": {"formation_energy_eV_per_atom": -0.544, "energy_above_hull_meV_per_atom": 64, "cohesive_energy_eV_per_atom": 3.41, "band_gap_eV": 0.0, "states_at_fermi_level_per_eV_per_atom": 0.38, "unenhanced_sommerfeld_coefficient_mJ_per_K2_per_mol_of_atoms": 0.9, "density_g_per_cm3": 5.05, "volume_Å3_per_atom": 27.01, "magnetic_order": "none", "dimensions_of_bonding": 3, "is_polar": false, "nearest_neighbours_Å": {"Pd–Pd": 2.87, "Ca–Pd": 2.89, "Sr–Pd": 2.94}, "neighbours": {"Sr": "6 Pd at 2.94 to 3.51 Å, 3 Sr (1 at 3.71 and 2 at 3.82 Å) and 1 Ca at 3.74 Å", "Ca": "5 Pd (2 at 2.89, 2 at 2.98 and 1 at 3.35 Å), 3 Ca (2 at 3.49 and 1 at 3.57 Å) and 1 Sr at 3.74 Å", "Pd1": "4 Ca at 2.89 Å, 2 Sr at 2.94 Å and 2 Pd at 3.25 Å", "Pd2": "2 Pd at 2.87 and 3.25 Å, 3 Ca (2 at 2.98 and 1 at 3.35 Å) and 5 Sr (2 at 3.19, 2 at 3.35 and 1 at 3.51 Å)"}, "lowest_mixture_of_other_formulas": [{"formula": "Sr2Ca3Pd4", "space_group": "P2_1/c", "share_of_atoms": 0.643, "formation_energy_eV_per_atom": -0.632, "structure_is_from": "Alexandria"}, {"formula": "Sr3Pd2", "space_group": "R-3", "share_of_atoms": 0.238, "formation_energy_eV_per_atom": -0.538, "structure_is_by_analogy": true}, {"formula": "Ca3Pd2", "space_group": "R-3", "share_of_atoms": 0.119, "formation_energy_eV_per_atom": -0.621, "structure_is_from": "the Materials Project"}], "energy_above_that_mixture_meV_per_atom": 64}, "notes_on_the_results": {"notes": ["No lower state came from starting with parallel spins."]}, "run_times": {"relaxation_and_ground_state": ["The learned potential PET-MAD, first guess at the structure, which DFT may not use (7 atoms): 14 s on 4 vCPUs (AMD EPYC).", "r²SCAN single point, 4 runs (7 atoms): from 9 s (180 k-points, light settings) to 17 s (180 k-points, spin-polarised, light settings) on 4 vCPUs (AMD EPYC), summing to 57 s.", "r²SCAN single point (7 atoms, 540 k-points): 11 s on 16 vCPUs (AMD EPYC).", "r²SCAN relaxation, 2 runs (7 atoms, 6 steps): 14 s (200 k-points) and 22 s (540 k-points) on 16 vCPUs (AMD EPYC).", "r²SCAN single point with band energies (7 atoms, 288 k-points, bands at 347 k-points): 11 s on 16 vCPUs (AMD EPYC).", "Together these used 20 vCPU-minutes."]}}